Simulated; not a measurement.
{"formula": "Sc6As2P3Te", "space_group": "C2/m", "property": "Bader charges", "method": {"name": "r²SCAN, with Bader's analysis of the density", "program": "our DFT code", "known_error": "In our tests on over 100 crystals, our DFT code's and VASP's mean charges of an element differed by 0.01 e in the median, and by about 0.3 e at most, in perchlorates, where our DFT code's match a calculation with all the electrons."}, "notes": ["A Bader charge is not an oxidation state: in a salt it's usually smaller, and in an alloy it also counts how the atoms share the space.", "Our own script averages the atoms' charges, and gives any maximum of the density on a bond between two like atoms of a non-metal or metalloid to those atoms.", "Electrons between the atoms, as in an electride, count as an atom's unless the density has a maximum there.", "The values leave out spin–orbit coupling."], "values": {"mean_charges_e": {"Sc": 1.68, "As": -1.69, "P": -1.81, "Te": -1.26}, "mean_basin_volumes_Å3": {"Sc": 11.0, "As": 30.2, "P": 28.3, "Te": 33.5}}, "structure": {"cell": {"a": 16.842, "b": 3.851, "c": 7.758, "beta": 103.56}, "sites": [["Sc", "4i", 0.1665, 0, 0.0872], ["Sc", "4i", 0.1765, 0, 0.5845], ["Sc", "4i", 0.4988, 0, 0.7754], ["As", "4i", 0.3333, 0, 0.167], ["P", "2a", 0, 0, 0], ["P", "4i", 0.3354, 0, 0.6674], ["Te", "2c", 0, 0, 0.5]], "relaxed_in": "r²SCAN", "starting_structure": "a calculated one from the Alexandria database"}, "ground_state": {"method": "r²SCAN", "program": "our DFT code", "energy_above_hull_meV_per_atom": 25, "magnetic_order": "none"}, "run_times": {"this_property": ["Our DFT code, r²SCAN single point with Bader charges (12 atoms, 392 k-points): 17 s on 16 vCPUs (AMD EPYC)."]}}